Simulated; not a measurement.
{"formula": "Ba2CuNpS5", "space_group": "Cmc2_1", "property": "orbital make-up of the electronic states", "method": {"name": "r²SCAN+rVV10, with Löwdin's projections of the states", "program": "our DFT code", "known_error": "In our tests on 61 crystals, our DFT code and VASP agreed within 0.05 eV on a centre and 1 point on a share nine times in ten, but another choice of orbitals often changes a share by 10 to 60% of itself, and typically moves a centre by 0.1 eV, or by 0.3 for an early metal's d and 0.7 for a metal's p."}, "notes": ["Our DFT code projects the states on free atoms' orbitals, made orthogonal by Löwdin's method, and our own script averages over energy, so counts and shares are approximate.", "A shell's centre is the mean energy of the middle 80% of its filled states, over all its element's atoms, and its marks are the means around their 10% and 90% points. Its count includes its share of the bonds, so a formally empty shell has one too.", "Energies are from the valence-band top, and states are counted down to −12 eV, or −17 for Ba 5p, Np 6d and S 3p. A shell may have gaps between its marks, so its centre is a mean and needn't be a level. Weight in a distant band can pull a mark far out, and the centre too.", "In reality the 5f states of Np are much changed by spin–orbit coupling and by correlation, which are left out, so their figures are only a rough guide.", "The shares of the highest filled and the lowest empty state are means over any states that are degenerate with them. Those within 0.3 eV can differ, since a flatter band nearby can outweigh that state.", "The rest of the states lies in shells that aren't named, such as most elements' outer s, or in no orbital, as between the atoms. Most metals' empty p shells aren't projected on, so their neighbours' counts and shares take in part of that weight.", "The empty d shell of Ba is projected on for the shares, and not for the counts.", "The d shells of Ba and Np are wide enough to take in part of the neighbours' states, so their weight in the filled states can be too high.", "These states are calculated without spin–orbit coupling, which would split Ba 5p.", "The remaining notes are on the crystal's structure and ground state.", "A partly filled 5f shell has several states in r²SCAN, and a calculation can end in one that is up to 0.1 eV per atom above the lowest, with another gap and another ranking of the magnetic orders.", "The ground state's moments on neptunium are the spins alone, without the orbital moments that spin–orbit coupling brings. The real moments on neptunium, and their order, may be quite different, or they may vanish.", "r²SCAN puts the filled 5f levels of neptunium too high and the empty ones too low, so the real gap may be much wider than r²SCAN's.", "r²SCAN+rVV10 can choose the wrong magnetic order, or give one to a crystal that really has none."], "caution": "The crystal's structure or ground state is in some doubt; see the notes after the results.", "structure": {"cell": {"a": 4.088, "b": 17.427, "c": 12.789}, "sites": [["Ba", "4a", 0, 0.1164, 0], ["Ba", "4a", 0, 0.1202, 0.364], ["Cu", "4a", 0, 0.4365, 0.2702], ["Np", "4a", 0, 0.1936, 0.6751], ["S", "4a", 0, 0.0469, 0.6832], ["S", "4a", 0, 0.3022, 0.0365], ["S", "4a", 0, 0.3065, 0.3164], ["S", "4a", 0, 0.341, 0.681], ["S", "4a", 0, 0.5001, 0.4235]], "relaxed_in": "r²SCAN+rVV10", "starting_structure": "a calculated one from the Alexandria database"}, "values": {"filled_shells": {"Ba 5p": {"electrons_per_atom": 6.0, "centre_eV": -12.23, "lower_mark_eV": -13.1, "upper_mark_eV": -11.0}, "Cu 3d": {"electrons_per_atom": 9.6, "centre_eV": -2.06, "lower_mark_eV": -3.5, "upper_mark_eV": -0.5}, "Np 6d": {"electrons_per_atom": 2.5, "centre_eV": null, "lower_mark_eV": null, "upper_mark_eV": -1.7}, "Np 5f": {"electrons_per_atom": 3.9, "centre_eV": -1.17, "lower_mark_eV": -2.5, "upper_mark_eV": -0.4}, "S 3p": {"electrons_per_atom": 4.9, "centre_eV": -2.35, "lower_mark_eV": -3.9, "upper_mark_eV": -0.7}}, "shares_within_0.3_eV_of_the_valence_band_top_percent": {"S 3p": 46, "Cu 3d": 28, "Np 5f": 18, "Ba 5d": 4, "Np 6d": 2, "the rest": 2}, "shares_within_0.3_eV_of_the_conduction_band_bottom_percent": {"Np 5f": 49, "S 3p": 36, "Cu 3d": 9, "Ba 5d": 2, "Np 6d": 1, "the rest": 3}, "shares_of_the_highest_filled_state_percent": {"S 3p": 42, "Np 5f": 32, "Cu 3d": 20, "Ba 5d": 2, "Np 6d": 2, "the rest": 2}, "shares_of_the_lowest_empty_state_percent": {"Np 5f": 57, "S 3p": 32, "Cu 3d": 4, "Ba 5d": 3, "the rest": 3}}, "ground_state": {"method": "r²SCAN+rVV10", "program": "our DFT code", "energy_above_hull_meV_per_atom": 56, "magnetic_order": "antiferromagnetic"}, "notes_on_the_results": {"notes": ["Part of Np 6d lies far down, among the s bands, which pull its lower mark down to −12.6 eV, and can pull its centre too, which comes out at −4.74 eV, so neither is given as a value.", "The highest energy at which Ba 5p holds most of the states is −11.84 eV, and the next band begins 0.10 eV above that.", "The remaining notes are on the crystal's structure and ground state.", "The ground state's band edges weren't searched for again with spin–orbit coupling, so its gap with that may be too wide."]}, "run_times": {"this_property": ["Our DFT code, r²SCAN+rVV10 single point with density of states, 2 runs (36 atoms, 63 k-points, 280-point k-mesh for the density of states, spin-polarised): 13 to 14 min each on 16 vCPUs (Intel Xeon).", "Of these, the runs added for the analysis of the shells (methods run: r²SCAN+rVV10) used 3.7 vCPU-hours.", "Of these, the runs added for the analysis of the band edges (methods run: r²SCAN+rVV10) used 3.3 vCPU-hours.", "A calculation may also rest on runs that weren't added for it."]}}